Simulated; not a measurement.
{"formula": "PbO", "space_group": "P4/nmm", "property": "point defect", "of": {"defect": "Tb on Pb's site"}, "method": {"name": "r²SCAN+rVV10 supercell at one k-point, searched from several starting structures in PBEsol, corrected for its size, and set against HSE06's band edges, with the energies of the states that are stable or nearly so from a larger supercell of 100 atoms, with the 4f electrons of Tb held in the core, as many as Tb³⁺ has", "program": "VASP 6.6.1, with our DFT code for the band edges and the permittivity, and pydefect 0.10.1 for the correction", "known_error": "This sort of defect wasn't checked systematically, but donors' levels deeper than 0.1 eV were 0.4 eV from measured ones on average, and anion vacancies' 0.6 eV; any level at which the 4f shell of Tb gains or loses an electron is missing, and so is any charge that needs one; formation energies were 0.5 eV off for Schottky and Frenkel pairs, nearly all in halides, and a like calculation of neutral oxygen vacancies was 0.8 eV off; those tests had no larger supercell."}, "notes": ["Charges from +1 to −1 were calculated, in a supercell of 48 atoms whose images lie 10.2 Å apart. There, at one mean-value k-point, away from Γ, VASP relaxed eight defect structures with PBEsol, and then, with r²SCAN+rVV10, the best at each charge that the defect held. A relaxation stops, often at its first step in the second functional, once it is predicted to gain under 4 meV more in the first or 8 meV in the second, and that gain is counted. One that runs out of steps may have up to 50 meV left. The size correction (after Kumagai and Oba) uses a static permittivity of 8.5 to 19.5 by axis.", "The competing phases have Tb only as trivalent, so a real phase with another valence could raise the defect's least cost.", "O₂ is taken as no richer than at 1000 K and 1 bar, and all else is at 0 K.", "The remaining notes are on the crystal's structure and ground state.", "The gap in r²SCAN+rVV10 is typically 20 to 30% too narrow, by our tests."], "caution": "Some of these results are doubtful; see the notes after them.", "values": {"host_band_gap_eV": 1.89, "stable_charges": [1, 0], "further_charges_may_be_stable": true, "transition_levels": [{"charges": "+1/0", "above_valence_band_eV": 1.83, "below_conduction_band_eV": 0.06}], "formation_energy_with_fermi_level_at_valence_band_top_eV": {"+1": 0.67, "0": 2.5, "-1": 4.95}, "formation_energy_with_fermi_level_in_mid_gap_eV": 1.62, "growth_for_these_energies": {"favours_the_defect": "most", "chemical_potentials_from_elements_at_0_K_eV": {"Tb": -6.0, "Pb": 0.0}, "in_equilibrium_with": ["elemental Pb", "solid Tb₂O₃ from the Materials Project"]}, "unpaired_electrons_outside_4f_shells": {"+1": 0, "0": 1}}, "structure": {"origin_choice": 2, "cell": {"a": 3.979, "c": 5.012}, "sites": [["Pb", "2c", 0.25, 0.25, 0.2363], ["O", "2a", 0.75, 0.25, 0]], "relaxed_in": "r²SCAN+rVV10", "starting_structure": "a measured one from the Crystallography Open Database"}, "ground_state": {"method": "r²SCAN+rVV10", "program": "our DFT code", "energy_above_hull_meV_per_atom": 0, "magnetic_order": "none"}, "notes_on_the_results": {"notes": ["Aligned by the mean electrostatic potential, HSE06's valence-band top lies 0.26 eV below r²SCAN+rVV10's, and its conduction-band bottom 0.13 eV above r²SCAN+rVV10's, whose gap is 1.50 eV with the supercell's settings. These values leave out spin–orbit coupling, which narrows the ground state's gap by 0.05 eV. Unless it is said below, a deep level stays put while those edges move, so its depth changes by that edge's shift.", "With r²SCAN+rVV10, VASP also relaxed the states that are stable or nearly so in a larger supercell, of 100 atoms whose images lie 12.9 Å apart, and corrected them likewise. That changed their energies by −0.01 eV at +1 and +0.05 eV at 0. The results include those changes, while the structures and any other state's energy are the first cell's. Counting from the valence-band top, the first cell alone gave (+1/0) at 1.77 eV.", "At a charge of +1, it has 4 O at 2.18 Å, where Pb had 4 O at 2.32 Å. At a charge of 0, with one unpaired electron and 40% of the atoms' spin on one Tb, it has 4 O at 2.20 Å, where Pb had 4 O at 2.32 Å, and lies 0.3 Å off the site.", "The 4f electrons of Tb are held in the core, so any band edge, level or trapping that they would bring is left out. At a charge of −1 the extra electrons spread widely from each of the search's usual starting structures that settled in PBEsol, whose conduction band lies too low. So two distorted starting structures were relaxed again at a k-point where that band lies 0.38 eV higher. None gave a settled structure with those electrons localised in the gap. A DX centre isn't ruled out.", "At a charge of −1, where it isn't stable, the last carriers may be the band's own, which only so small a cell holds near the defect. Only the nearest neighbours are listed, so longer bonds may be left out."]}, "run_times": {"this_property": ["Our DFT code, r²SCAN single point, 2 runs (4 atoms): 4 s (108 k-points) and 4 s (490 k-points) on 4 vCPUs (Intel Xeon).", "Our DFT code, r²SCAN single point with band energies, 3 runs (4 atoms): from 3 s (108 k-points, bands at 89 k-points) to 5 s (216 k-points, bands at 4 k-points) on 4 vCPUs, summing to 12 s.", "Our DFT code, HSE06 single point with band energies (4 atoms, 108 k-points, bands at 1 k-point): 11 s on 16 vCPUs (AMD EPYC).", "Our DFT code, r²SCAN DFPT Γ-point phonons, permittivity and Born charges with their ground state (4 atoms, 192 k-points, further k-points of its own for the field's response): 22 s on 4 vCPUs (AMD EPYC).", "pydefect, finite-size charge corrections, 8 runs: 2 to 3 s each on 4 vCPUs, summing to 22 s.", "Its runs, timed or not, include those on the perfect crystal, and any on an element, but not those behind its hull of competing phases."]}}